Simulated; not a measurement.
{"series": "dissociative adsorption, as the reaction changes (crystal: Al₀.₅Ga₀.₅N; face: (10-10); cover of the other sites: none; at two bonded surface atoms (bare Ga and bare N))", "what_changes": "the reaction", "about": "These values are gathered from the members' own records, and the series may have further members that aren't given here. A pair of members is compared in the methods that have both. The methods disagree on it if two put it in opposite orders, each by more than any stated margin, and it's otherwise too close to tell if one is within that margin. Signs are counted likewise. A percentage is null where the mean size is within the margin. Agreement between methods doesn't show that they're right.", "quantities": [{"quantity": "the adsorption energy, in eV", "methods_and_checks": ["Plane-wave PAW DFT on slabs in the DFT code, with no zero-point terms. A learned potential proposed the structures, r²SCAN+rVV10 converged them, and any other method is a single point on those. This sort of step missed our check against measurements. Against 3 measured activation energies of hydrides' and HCl's sticking on Si(001) and Ge(001), with zero-point terms added and the lowest of our mechanisms for each, r²SCAN+rVV10 was off by 0.33 eV on average (98% of their mean size), and too low in each. On the same structures the error was 0.26 eV (77%) in HSE06-D3(BJ), 0.21 eV (62%) in rev-vdW-DF2, 0.19 eV (57%) in RPBE. An apparent activation energy of sticking is only a rough measure of the saddle's energy from the gas. RPBE has no dispersion term, so can put a state that dispersion binds, as it does a large adsorbed molecule, far too high. The methods' agreement is therefore also counted without it."], "members": [{"member": "Ga(CH₃)₃(g) → Ga(CH₃)₂* + CH₃*", "r²SCAN+rVV10": -2.0, "HSE06-D3(BJ)": -2.19, "rev-vdW-DF2": -1.67, "RPBE": -0.47, "ωB97M-V": -2.04}, {"member": "NH₃(g) → NH₂* + H*", "note": "Its own record lists a doubt. In its lowest product a fragment is also bonded to a further atom of the surface, and other members may have missed such a form.", "r²SCAN+rVV10": -1.98, "HSE06-D3(BJ)": -1.98, "rev-vdW-DF2": -1.84, "RPBE": -1.38, "ωB97M-V": -1.92}], "agreement": {"margin": 0.03, "all methods but RPBE": {"on_each_member's_sign": {"agree": 2, "disagree": 0}, "on_each_pair's_order": {"agree": 0, "disagree": 1}}, "all methods": {"on_each_member's_sign": {"agree": 2, "disagree": 0}, "on_each_pair's_order": {"agree": 0, "disagree": 1}}, "HSE06-D3(BJ) against r²SCAN+rVV10": {"on_each_member's_sign": {"agree": 2, "disagree": 0}, "on_each_pair's_order": {"agree": 0, "disagree": 0, "too_close_to_tell": 1}, "mean_difference": -0.095, "mean_absolute_difference_as_percent_of_the_mean_size": 4.8, "mean_absolute_difference_in_changes_between_members_as_percent_of_their_mean_size": null}, "rev-vdW-DF2 against r²SCAN+rVV10": {"on_each_member's_sign": {"agree": 2, "disagree": 0}, "on_each_pair's_order": {"agree": 0, "disagree": 0, "too_close_to_tell": 1}, "mean_difference": 0.235, "mean_absolute_difference_as_percent_of_the_mean_size": 11.8, "mean_absolute_difference_in_changes_between_members_as_percent_of_their_mean_size": null}, "ωB97M-V against r²SCAN+rVV10": {"on_each_member's_sign": {"agree": 2, "disagree": 0}, "on_each_pair's_order": {"agree": 0, "disagree": 0, "too_close_to_tell": 1}, "mean_difference": 0.01, "mean_absolute_difference_as_percent_of_the_mean_size": 2.5, "mean_absolute_difference_in_changes_between_members_as_percent_of_their_mean_size": null}, "RPBE against r²SCAN+rVV10": {"on_each_member's_sign": {"agree": 2, "disagree": 0}, "on_each_pair's_order": {"agree": 0, "disagree": 0, "too_close_to_tell": 1}, "mean_difference": 1.06, "mean_absolute_difference_as_percent_of_the_mean_size": 53.5, "mean_absolute_difference_in_changes_between_members_as_percent_of_their_mean_size": null}}}, {"quantity": "the reaction energy, in eV", "methods_and_checks": ["Plane-wave PAW DFT on slabs in the DFT code, with no zero-point terms. A learned potential proposed the structures, r²SCAN+rVV10 converged them, and any other method is a single point on those. This sort of step missed our check against measurements. Against 3 measured activation energies of hydrides' and HCl's sticking on Si(001) and Ge(001), with zero-point terms added and the lowest of our mechanisms for each, r²SCAN+rVV10 was off by 0.33 eV on average (98% of their mean size), and too low in each. On the same structures the error was 0.26 eV (77%) in HSE06-D3(BJ), 0.21 eV (62%) in rev-vdW-DF2, 0.19 eV (57%) in RPBE. An apparent activation energy of sticking is only a rough measure of the saddle's energy from the gas. RPBE has no dispersion term, so can put a state that dispersion binds, as it does a large adsorbed molecule, far too high. The methods' agreement is therefore also counted without it."], "members": [{"member": "Ga(CH₃)₃(g) → Ga(CH₃)₂* + CH₃*", "r²SCAN+rVV10": -2.71, "HSE06-D3(BJ)": -2.87, "rev-vdW-DF2": -2.39, "RPBE": -1.29, "ωB97M-V": -2.75}, {"member": "NH₃(g) → NH₂* + H*", "note": "Its own record lists a doubt. In its lowest product a fragment is also bonded to a further atom of the surface, and other members may have missed such a form.", "r²SCAN+rVV10": -2.26, "HSE06-D3(BJ)": -2.25, "rev-vdW-DF2": -2.09, "RPBE": -1.65, "ωB97M-V": -2.29}], "agreement": {"margin": 0.03, "all methods but RPBE": {"on_each_member's_sign": {"agree": 2, "disagree": 0}, "on_each_pair's_order": {"agree": 1, "disagree": 0}}, "all methods": {"on_each_member's_sign": {"agree": 2, "disagree": 0}, "on_each_pair's_order": {"agree": 0, "disagree": 1}}, "HSE06-D3(BJ) against r²SCAN+rVV10": {"on_each_member's_sign": {"agree": 2, "disagree": 0}, "on_each_pair's_order": {"agree": 1, "disagree": 0}, "mean_difference": -0.075, "mean_absolute_difference_as_percent_of_the_mean_size": 3.4, "mean_absolute_difference_in_changes_between_members_as_percent_of_their_mean_size": 37.8}, "rev-vdW-DF2 against r²SCAN+rVV10": {"on_each_member's_sign": {"agree": 2, "disagree": 0}, "on_each_pair's_order": {"agree": 1, "disagree": 0}, "mean_difference": 0.245, "mean_absolute_difference_as_percent_of_the_mean_size": 9.9, "mean_absolute_difference_in_changes_between_members_as_percent_of_their_mean_size": 33.3}, "ωB97M-V against r²SCAN+rVV10": {"on_each_member's_sign": {"agree": 2, "disagree": 0}, "on_each_pair's_order": {"agree": 1, "disagree": 0}, "mean_difference": -0.035, "mean_absolute_difference_as_percent_of_the_mean_size": 1.4, "mean_absolute_difference_in_changes_between_members_as_percent_of_their_mean_size": 2.2}, "RPBE against r²SCAN+rVV10": {"on_each_member's_sign": {"agree": 2, "disagree": 0}, "on_each_pair's_order": {"agree": 0, "disagree": 1}, "mean_difference": 1.01, "mean_absolute_difference_as_percent_of_the_mean_size": 40.8, "mean_absolute_difference_in_changes_between_members_as_percent_of_their_mean_size": 180.0}}}]}